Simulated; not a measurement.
{"formula": "Al2BiP", "space_group": "I-42d", "property": "large polarons", "method": {"name": "r²SCAN+rVV10, by Fröhlich's model and Feynman's solution of it, from the band masses, the Born charges and the vibrations at Γ, with the response to a field in r²SCAN", "program": "dft", "known_error": "In our tests on six simple semiconductors and halides, the electrons' coupling lay within 20% of the value that follows from measurements in five (listed by Devreese, arXiv:cond-mat/0004497) and was half of it in CuCl (whose measured phonon we took from memory), and holes, edges of d or f bands and compounds of Pb, Bi or Po weren't tested."}, "notes": ["Spin–orbit coupling is left out. Where an edge is made of the levels of Bi, other than s levels, it can change that carrier's mass severalfold, and the other values change with the mass.", "Masses are in electron masses, at the polar phonons' energy from each band edge, and α is the Fröhlich coupling. The model leaves out short-range forces, which can trap a carrier whatever its α.", "Here k is in the reciprocal vectors of the cell that is given.", "The remaining notes are on the crystal's structure and ground state.", "Without spin–orbit coupling, the gap in r²SCAN+rVV10 of a compound of Pb, Bi or Po can be far wider than the real one, as it is in PbTe and Bi₂Te₃.", "With spin–orbit coupling a gap in r²SCAN+rVV10 is usually too narrow, so it needn't be nearer the real one than the gap without."], "caution": "Some of these results are doubtful; see the notes after them.", "structure": {"cell": {"a": 5.901, "c": 11.65}, "sites": [["Al", "8d", 0.297, 0.25, 0.125], ["Bi", "4a", 0, 0, 0], ["P", "4b", 0, 0, 0.5]], "relaxed_in": "r²SCAN+rVV10", "starting_structure": "a calculated one from the Alexandria database"}, "values": {"electron_frohlich_coupling": null, "electron_polaron_binding_meV": null, "electron_polaron_mass_m_e": null, "hole_frohlich_coupling": 0.184, "hole_polaron_binding_meV": 8.6, "hole_polaron_mass_m_e": 0.51, "mean_longitudinal_polar_phonon_meV": 47}, "ground_state": {"method": "r²SCAN+rVV10", "program": "dft", "energy_above_hull_meV_per_atom": 66, "magnetic_order": "none"}, "notes_on_the_results": {"notes": ["ε∞ is 10.62 and ε₀ is 12.7, and 1/ε∞ − 1/ε₀, as a mean over directions, is 0.0156. The longitudinal polar modes that screen most lie between 34 and 55 meV.", "Electrons, at Γ: the conductivity mass is 0.33, and α uses ⟨√m⟩² = 0.37. Summed over the polar modes, α is 0.16, and with a mean phonon of 47 meV the length √(ħ/2mω) is 14.9 Å. The polaron is bound by 7.7 meV, and its mass is 0.35. With the band's anisotropy, the coupling adds to the polaron's mass, to first order, as α = 0.19 would in a round band. By direction and band, the masses run from about 0.23 to 1.3 or more, so one mass stands for them only roughly. None of these numbers for the electrons counts as a value, since in r²SCAN+rVV10 another valley at a point near k = (0, 0, 0.93), or a flat stretch of the band, lies within 0.05 eV of their edge, and the model leaves that out.", "Holes, at Γ: the conductivity mass is 0.49, and α uses ⟨√m⟩² = 0.47. Summed over the polar modes, α is 0.18, and with a mean phonon of 47 meV the length √(ħ/2mω) is 13.2 Å. The polaron is bound by 8.6 meV, and its mass is 0.51. With the band's anisotropy, the coupling adds to the polaron's mass, to first order, as α = 0.22 would in a round band. By direction and band, the masses run from about 0.11 to 0.78 or more, so one mass stands for them only roughly.", "Each band within 0.12 eV of an edge is calculated out to 0.4 Å⁻¹ from it, and interpolated smoothly between the calculated directions. The conductivity mass is from the carriers' mean squared speed in those bands, by Boltzmann's weights. Their kT is set to two fifths of the phonons' energy, so that a parabolic band's current would be carried at that energy.", "For the coupling and the range of masses, a band is taken as a parabola in each direction, which understates α and the polaron's mass where it flattens further out. Where it doesn't reach the phonons' energy, the parabola is fitted where it comes nearest to that, and is rough. In the coupling, a split-off band counts by its Boltzmann factor at 300 K, or is left out if it's over 0.04 eV away and flat in some direction. A polaron's mass is the conductivity mass times the factor that Feynman's whole solution gives for the ellipsoid that best fits its band.", "With so narrow a calculated gap, ε∞ and a light band's mass can be far off, and the polarons' values with them."]}, "run_times": {"this_property": ["r²SCAN+rVV10 finite-difference Γ-point phonons with their ground state (8 atoms, 147 k-points): 33 s on 16 vCPUs (Intel Xeon).", "r²SCAN DFPT permittivity and Born charges with their ground state (8 atoms, 147 k-points, 9×9×9 k-mesh for the density and further k-points of its own for the field's response): 3.2 min on 4 vCPUs (Intel Xeon Platinum 8259CL).", "r²SCAN+rVV10 single point with band energies, 4 runs (8 atoms, 75 k-points): from 9 s (bands at 6 k-points) to 49 s (bands at 169 k-points) on 4 vCPUs, summing to 84 s.", "Together these used 27 vCPU-minutes."]}}